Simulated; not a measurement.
{"formula": "Zn2TeSe", "space_group": "Cm", "property": "point defect", "of": {"defect": "Ni on Zn's site", "site": ["Zn", "2a", 0.2363, 0, 0.7482]}, "method": {"name": "r²SCAN+rVV10 supercell at one k-point, searched from several starting structures in PBEsol, corrected for its size, and set against HSE06's band edges", "program": "VASP 6.6.1, with our DFT code for the band edges and the permittivity, and pydefect 0.10.1 for the correction", "known_error": "Twenty-nine levels of Ti to Cu, nearly all in tetrahedral semiconductors, were 0.2 eV from measured ones on average, but both in gaps of over 3.5 eV were 0.8 too high; formation energies were 0.5 eV off for Schottky and Frenkel pairs, nearly all in halides, and a like calculation of neutral oxygen vacancies was 0.8 eV off."}, "notes": ["Charges from +2 to −2 were calculated, in a supercell of 48 atoms whose images lie 11.0 Å apart. There, at one mean-value k-point, away from Γ, VASP relaxed 25 defect structures with PBEsol, and then, with r²SCAN+rVV10, the best at each charge that the defect held. A relaxation stops, often at its first step in the second functional, once it is predicted to gain under 4 meV more in the first or 8 meV in the second, and that gain is counted. One that runs out of steps may have up to 50 meV left. The size correction (after Kumagai and Oba) uses a static permittivity of 9.9 to 10.1 by axis. Of three sites it is on the one that is lowest at a charge of 0, by 0.04 and 0.12 eV in PBEsol. Its other charges were started only there, and on another site its levels may differ. Of the four sites that Zn has, only three were calculated.", "Where Ni has a partly filled d or f shell, its levels are less sure, since r²SCAN misplaces such a shell.", "The remaining notes are on the crystal's structure and ground state.", "The gap in r²SCAN+rVV10 is typically 20 to 30% too narrow, by our tests.", "With spin–orbit coupling a gap in r²SCAN+rVV10 is usually too narrow, so it needn't be nearer the real one than the gap without."], "caution": "Some of these results are doubtful; see the notes after them.", "values": {"host_band_gap_eV": 2.1, "stable_charges": [0, -1], "transition_levels": [{"charges": "0/-1", "above_valence_band_eV": 1.21, "below_conduction_band_eV": 0.9}], "formation_energy_with_fermi_level_at_valence_band_top_eV": {"+1": 0.91, "0": 0.76, "-1": 1.97, "-2": 4.33}, "formation_energy_with_fermi_level_in_mid_gap_eV": 0.76, "growth_for_these_energies": {"favours_the_defect": "most", "chemical_potentials_from_elements_at_0_K_eV": {"Ni": -0.01, "Zn": -0.66}, "in_equilibrium_with": ["the phases into which the crystal would decompose, in its place", "solid ZnTe from the Materials Project", "solid NiTe (structure by analogy)"]}, "unpaired_electrons": {"0": 2, "-1": 1}, "capture_of_a_carrier": {"charge_before": -1, "captures": "hole", "zero_phonon_line_eV": 1.21, "relaxation_energy_eV": 0.13, "mean_phonon_energy_meV": null, "huang_rhys_factor": null, "classical_barrier_to_nonradiative_capture_eV": null, "emission_peak_if_radiative_eV": 1.08, "emission_width_at_300_K_eV": 0.19}}, "structure": {"cell": {"a": 13.736, "b": 4.154, "c": 7.17, "beta": 100.22}, "sites": [["Zn", "2a", 0, 0, 0], ["Zn", "2a", 0.2363, 0, 0.7482], ["Zn", "2a", 0.4827, 0, 0.4668], ["Zn", "2a", 0.7463, 0, 0.2215], ["Te", "2a", 0.4301, 0, 0.8009], ["Te", "2a", 0.6761, 0, 0.54], ["Se", "2a", 0.1819, 0, 0.0543], ["Se", "2a", 0.9276, 0, 0.2906]], "relaxed_in": "r²SCAN+rVV10", "starting_structure": "a calculated one from the Alexandria database"}, "ground_state": {"method": "r²SCAN+rVV10", "program": "our DFT code", "energy_above_hull_meV_per_atom": 18, "magnetic_order": "none"}, "notes_on_the_results": {"notes": ["Aligned by the mean electrostatic potential, HSE06's valence-band top lies 0.27 eV below r²SCAN+rVV10's, and its conduction-band bottom 0.24 eV above r²SCAN+rVV10's, whose gap is 1.59 eV with the supercell's settings. These values leave out spin–orbit coupling, which narrows the ground state's gap by 0.17 eV. Unless it is said below, a deep level stays put while those edges move, so its depth changes by that edge's shift.", "No positive state was found to be stable in the gap (though the crossing (+1/0) lies only 0.15 eV inside the valence band).", "At a charge of 0, with two unpaired electrons and 77% of the atoms' spin on one Ni, it has 1 Se at 2.39 Å and 3 Te at 2.55 to 2.58 Å, where Zn had 1 Se at 2.44 Å and 3 Te at 2.61 Å. At a charge of −1, with one unpaired electron and 90% of the atoms' spin on one Ni, it has 1 Se at 2.35 Å and 3 Te at 2.53 to 2.57 Å, where Zn had 1 Se at 2.44 Å and 3 Te at 2.61 Å.", "These energies put the crystal 18 meV per atom above its competing phases of other formulas, which is within the functional's error, so it is taken as level with them, which narrows the chemical potentials' range or fixes them.", "At a charge of −1 the defect can capture a hole from the valence-band top, which frees 1.21 eV. The atoms then move, by 2.5 amu^½ Å in mass-weighted distance, and give 0.13 eV to phonons, so the emission peaks at 1.08 eV. Of that relaxation, 0.07 eV is the correction for the cell's size, mostly for the ions' polarisation beyond it. The motion and its forces are only those within the cell. They relax too little within the cell for the phonons' energy to be told from noise, but by a classical estimate the band is 0.19 eV wide at half its height at 300 K. As it came, that energy is 24 meV, for a Huang–Rhys factor of 5.6, which is only for information. The two states' parabolas cross 2.2 eV up, which is the classical barrier to capture without light. Any error in HSE06's gap passes into these energies. This isn't the light of a transition within Ni's own d or f shells, which wasn't calculated. With so little relaxation the barrier can't be told from noise either. In our tests in GaN, this method's emission peaks were 0.15 to 0.9 eV too low.", "With the Fermi level less than 0.13 eV below the conduction-band bottom its energy is below zero, so it would form until it had pushed the Fermi level back.", "At a charge of +1, where it isn't stable, the last carriers may be the band's own, which only so small a cell holds near the defect. An electron that might trap itself beside it wasn't sought. Only the nearest neighbours are listed, so longer bonds may be left out.", "Another form of this crystal is 4 meV per atom lower, so this one may be unstable to a distortion that this supercell can't hold."]}, "run_times": {"this_property": ["Our DFT code, r²SCAN single point, 2 runs (8 atoms): 9 s (60 k-points) and 20 s (192 k-points) on 4 vCPUs (AMD EPYC).", "Our DFT code, r²SCAN single point with band energies, 4 runs (8 atoms): from 11 s (60 k-points, bands at 15 k-points) to 27 s (60 k-points, bands at 108 k-points) on 4 vCPUs (AMD EPYC), summing to 63 s.", "Our DFT code, HSE06 single point with band energies (8 atoms, 64 k-points, bands at 1 k-point): 72 s on 16 vCPUs (AMD EPYC).", "Our DFT code, r²SCAN DFPT Γ-point phonons, permittivity and Born charges with their ground state (8 atoms, 80 k-points, 480-point k-mesh for the density and further k-points of its own for the field's response): 2.2 min on 16 vCPUs (AMD EPYC).", "pydefect, finite-size charge corrections, 23 runs: 1 to 3 s each on 4 vCPUs, summing to 48 s.", "Its runs, timed or not, include those on the perfect crystal, and any on an element, but not those behind its hull of competing phases."]}}